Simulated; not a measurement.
{"formula": "CuCoMnO4", "space_group": "P4_122", "property": "refractive index and optical absorption", "method": {"name": "r²SCAN+U by independent particles, moved to HSE06's gap, without excitons, local fields, phonons or spin–orbit coupling", "program": "dft", "known_error": "In our test on pyrite, in which so large a shift was set by d levels, this method put the edge of absorption over 1 eV too high."}, "notes": ["HSE06 can hold up moments and open a false gap in a compound that is really a metal, as many with one d electron or a mixed valence are.", "The onsets share the error of HSE06's gap. In our tests on 44 magnetic insulators of 3d metals, HSE06 missed the measured gap, mostly an edge of absorption, by 0.7 eV on average, and was usually too wide.", "Coordinates of k are in the reciprocal axes of the conventional cell.", "The remaining notes are on the crystal's structure and ground state.", "r²SCAN binds monovalent Cu in oxides too weakly against divalent Cu and the metal, by about 0.1 eV for each Cu atom in our test against measurement. So it makes Cu₂O unstable against CuO and Cu, though the real one is stable.", "In our tests on oxides, the gap in r²SCAN with a U missed measured ones by 0.5 eV on average, and was about as often too wide as too narrow.", "r²SCAN+U can choose the wrong magnetic order, or give one to a crystal that really has none."], "caution": "Some of these results are doubtful; see the notes after them.", "structure": {"cell": {"a": 5.769, "c": 8.186}, "sites": [["Cu", "4c", 0.2489, 0.2489, 0.375], ["Co", "4a", 0, 0.2471, 0], ["Mn", "4b", 0.5, 0.244, 0], ["O", "8d", 0.0257, 0.2473, 0.7653], ["O", "8d", 0.2486, 0.472, 0.987]], "relaxed_in": "r²SCAN+U (U = 2.3 eV on Co and 1.7 eV on Mn)", "starting_structure": "a calculated one from the Open Quantum Materials Database"}, "values": {"refractive_index_at_long_wavelengths": 3.53, "electronic_permittivity": 12.4, "refractive_index_at_589_nm": 1.88, "refractive_index_at_589_nm_by_polarisation": {"across c": 1.97, "along c": 1.73}, "birefringence_at_long_wavelengths": 0.007, "birefringence_at_589_nm": 0.237, "abbe_number": null, "onset_of_direct_absorption_at_1_per_μm_eV": 1.2, "onset_above_band_gap_eV": 0.3, "onset_of_direct_absorption_at_10_per_μm_eV": 1.39, "direct_absorption_at_589_nm_per_μm": 57, "efficiency_of_an_ideal_solar_cell_0.5_μm_thick_by_direct_absorption_percent": 23.8}, "ground_state": {"method": "r²SCAN+U", "program": "dft", "energy_above_hull_meV_per_atom": 40, "magnetic_order": "ferrimagnetic"}, "notes_on_the_results": {"notes": ["The shift to HSE06's gap, of 0.74 eV, is probably set by d or f levels. It would then be false for the other transitions, and this spectrum far from the real one.", "Every transition is moved up by 0.74 eV, which makes the least direct gap 0.95 eV, as in HSE06. The band gap in HSE06 is 0.90 eV, and without phonons nothing is absorbed between the two.", "The transition across r²SCAN+U's least direct gap, at a point near k = (0, 0, 0.19), is forbidden or nearly so: its Kane energy 2|p|²/m is under 0.01 eV. No transition at that point up to 3.0 eV higher has a mean Kane energy of 1 eV.", "The polarisations' onsets lie close together: their spread, from where one reaches 1 per μm to where all do, is 0.04 eV.", "Up to 8 eV, the mean ε₂, smoothed by 0.1 eV, has 5 peaks, of which the lowest in energy and the most prominent are 24 at 1.7 eV, 8.1 at 2.9 eV, 6.0 at 4.9 eV and 6.6 at 6.1 eV.", "Light of 589 nm lies above the direct gap, so the index there is the real part of a complex one, which we haven't tested and which can change fast with the wavelength. The mean index doesn't rise from 656 nm to 486, where it is 3.16 and 2.54, so it has no Abbe number.", "Sunlight (AM1.5G) offers 52.1 mA/cm² above the band gap of 0.90 eV, of which a film 500 nm thick on a mirror, with no reflection at its front, absorbs 42.8 by direct transitions. With only the radiative loss of a perfect absorber with that gap, a film's efficiency would be 23.8%. That is as uncertain as the absorption near the edge.", "The shift exceeds the gap that it corrects, so the strength of the absorption near the edge is uncertain. Where that absorption is strong, the index is uncertain too, even at long wavelengths. In a magnet one shift for all transitions is crude, and those within an ion's own shell, which colour many such crystals, are missing.", "If this gap lies between the filled and the empty d levels of Co, HSE06 may overstate it, since in pyrite it sets such levels over 1 eV farther apart than GW does (Zhang and Jiang, 2021, Front. Chem. 9, 747972). The onsets would then be too high, and the index too low."]}, "run_times": {"this_property": ["HSE06 single point with band energies, 3 runs (28 atoms, 32 k-points, bands at 5 k-points, spin-polarised): 2.1 to 2.9 min each on 16 vCPUs (AMD EPYC), summing to 7.2 min.", "PBEsol+U single point, 6 runs (28 atoms, 8 k-points, spin-polarised): 9 to 15 s each on 4 vCPUs (AMD EPYC), summing to 73 s.", "PBEsol+U search for the lowest filling of the orbitals (28 atoms, 8 k-points, spin-polarised, light settings): 1.9 min on 4 vCPUs (AMD EPYC).", "r²SCAN+U single point with independent-particle optics (28 atoms, 192 k-points, 48-point k-mesh for the optics, 264 bands, k·p interpolation between the k-points, spin-polarised): 2.1 min on 16 vCPUs (AMD EPYC).", "r²SCAN+U single point with independent-particle optics (28 atoms, 192 k-points, 1 k-point for the optics, 72 empty bands, spin-polarised): 2.8 min on 16 vCPUs (AMD EPYC).", "Together these used 3.4 vCPU-hours."]}}